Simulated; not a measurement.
{"formula": "ZrAu4Ga2", "space_group": "R-3m", "property": "relaxed structure and formation energy", "method": {"name": "r²SCAN", "program": "our DFT code", "known_error": "On alloys and other crystals with few anions or none in our tests, it missed measured formation enthalpies by 0.05 eV per atom and volumes by 1.5% on average. Its competing phases and elements may have used any of our builds. Put on one zero, their energies agreed within 0.13 meV per atom in nine of ten, but about one magnetic run in fifty ended in another state."}, "notes": ["A learned potential took the relaxation's first steps, and DFT finished it. No distortion of lower symmetry was looked for, except any that an order of spins or orbitals brings, so the crystal may be unstable against one.", "The values with spin–orbit coupling rest on a further run, with no atom moved. All the others leave it out. In our tests on six compounds, our DFT code and VASP differed by 0.01 eV per atom on average in the coupling's effect on the formation energy.", "The hull is built from a list of measured and predicted phases of these elements, in the same method. Most of those were relaxed by a learned potential and then loosely by DFT, which in a few left the potential's cell as it was.", "In our tests the cohesive energies of 22 transition metals missed by 0.4 eV per atom on average, and a compound carries its elements' errors in proportion.", "The states at the Fermi level are averaged over about 0.1 eV.", "A label such as Au1 counts that element's sites, in the structure's order.", "The formation energy is relative to ω-Zr (lower in r²SCAN than its usual form), fcc Au and α-Ga.", "Our list of phases has no other structure of this formula, so none was compared."], "structure": {"cell": {"a": 4.37, "c": 23.442}, "sites": [["Zr", "3a", 0, 0, 0], ["Au", "6c", 0, 0, 0.1333], ["Au", "6c", 0, 0, 0.3943], ["Ga", "6c", 0, 0, 0.246]], "relaxed_in": "r²SCAN", "before_relaxation": {"source": "a calculated one from the Alexandria database", "space_group": "R-3m", "cell": {"a": 4.443, "c": 23.311}, "sites": [["Zr", "3a", 0, 0, 0], ["Au", "6c", 0, 0, 0.1332], ["Au", "6c", 0, 0, 0.394], ["Ga", "6c", 0, 0, 0.2486]]}}, "values": {"formation_energy_eV_per_atom": -0.329, "energy_above_hull_meV_per_atom": 81, "cohesive_energy_eV_per_atom": 3.91, "band_gap_eV": 0.0, "states_at_fermi_level_per_eV_per_atom": 0.49, "unenhanced_sommerfeld_coefficient_mJ_per_K2_per_mol_of_atoms": 1.16, "density_g_per_cm3": 13.09, "volume_Å3_per_atom": 18.46, "magnetic_order": "none", "formation_energy_with_spin_orbit_eV_per_atom": -0.347, "band_gap_with_spin_orbit_eV": 0.0, "states_at_fermi_level_with_spin_orbit_per_eV_per_atom": 0.47, "dimensions_of_bonding": 3, "is_polar": false, "nearest_neighbours_Å": {"Au–Ga": 2.6, "Zr–Au": 2.9}, "neighbours": {"Zr": "8 Au (6 at 2.90 and 2 at 3.12 Å) and 6 Ga at 3.25 Å", "Au1": "4 Ga (1 at 2.64 and 3 at 2.74 Å), 6 Au (3 at 2.97 and 3 at 3.04 Å) and 1 Zr at 3.12 Å", "Au2": "3 Ga at 2.60 Å, 3 Zr at 2.90 Å and 3 Au at 3.04 Å", "Ga": "7 Au (3 at 2.60, 1 at 2.64 and 3 at 2.74 Å) and 3 Zr at 3.25 Å"}, "lowest_mixture_of_other_formulas": [{"formula": "AuGa", "space_group": "Pnma", "share_of_atoms": 0.476, "formation_energy_eV_per_atom": -0.219, "structure_is_from": "the Materials Project"}, {"formula": "ZrAu3", "space_group": "Pmmn", "share_of_atoms": 0.381, "formation_energy_eV_per_atom": -0.548, "structure_is_from": "the Materials Project"}, {"formula": "ZrAuGa", "space_group": "P-6m2", "share_of_atoms": 0.143, "formation_energy_eV_per_atom": -0.68, "structure_is_from": "the Materials Project"}], "energy_above_that_mixture_meV_per_atom": 81}, "notes_on_the_results": {"notes": ["No lower state came from starting with parallel or opposed spins."]}, "run_times": {"relaxation_and_ground_state": ["The learned potential PET-MAD, first guess at the structure, which DFT may not use (7 atoms): 13 s on 4 vCPUs (AMD EPYC).", "Our DFT code, r²SCAN single point, 7 runs: from 5 s (7 atoms, 81 k-points, spin-polarised) to 35 s (14 atoms, 128 k-points, spin-polarised, light settings) on 4 vCPUs, summing to 1.9 min.", "Our DFT code, r²SCAN single point, 2 runs (14 atoms, 128 k-points, spin-polarised, light settings): 7 to 15 s each on 16 vCPUs.", "Our DFT code, r²SCAN relaxation (7 atoms, 338 k-points, 6 steps): 34 s on 4 vCPUs (Intel Xeon).", "Our DFT code, r²SCAN relaxation (7 atoms, 864 k-points, 4 steps): 7 s on 16 vCPUs (AMD EPYC).", "Our DFT code, r²SCAN single point with band energies (7 atoms, 392 k-points, bands at 180 k-points): 29 s on 4 vCPUs (Intel Xeon).", "Our DFT code, r²SCAN single point with density of states (7 atoms, 196 k-points, 1,568-point k-mesh for the density of states): 11 s on 4 vCPUs (AMD EPYC).", "Our DFT code, r²SCAN+SOC single point with density of states (7 atoms, 196 k-points, 1,568-point k-mesh for the density of states): 24 s on 16 vCPUs (Intel Xeon).", "Together these used 28 vCPU-minutes."]}}